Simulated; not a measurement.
{"formula": "LaRh3C", "space_group": "Pm-3m", "property": "relaxed structure and formation energy", "method": {"name": "r²SCAN", "program": "dft", "known_error": "On alloys and other crystals with few anions or none in our tests, it missed measured formation enthalpies by 0.05 eV per atom and volumes by 1.5% on average. Its competing phases and elements may have used any of our builds. Put on one zero, their energies agreed within 0.13 meV per atom in nine of ten, but about one magnetic run in fifty ended in another state."}, "notes": ["A learned potential took the relaxation's first steps, and DFT finished it. No distortion of lower symmetry was looked for, except any that an order of spins or orbitals brings, so the crystal may be unstable against one.", "The hull is built from a list of measured and predicted phases of these elements, in the same method. Most of those were relaxed by a learned potential and then loosely by DFT, which in a few left the potential's cell as it was.", "In our tests the cohesive energies of 22 transition metals missed by 0.4 eV per atom on average, and a compound carries its elements' errors in proportion.", "The states at the Fermi level are averaged over about 0.1 eV.", "The formation energy is relative to double hcp La, fcc Rh and graphite.", "Our list of phases has no other structure of this formula, so none was compared.", "The relaxed crystal is itself among the listed phases, one from the Materials Project."], "values": {"formation_energy_eV_per_atom": -0.413, "energy_above_hull_meV_per_atom": 32, "cohesive_energy_eV_per_atom": 5.99, "band_gap_eV": 0.0, "states_at_fermi_level_per_eV_per_atom": 0.17, "unenhanced_sommerfeld_coefficient_mJ_per_K2_per_mol_of_atoms": 0.41, "density_g_per_cm3": 10.06, "volume_Å3_per_atom": 15.17, "magnetic_order": "none", "dimensions_of_bonding": 3, "is_polar": false, "nearest_neighbours_Å": {"Rh–C": 2.12, "La–Rh": 2.99}, "neighbours": {"La": "12 Rh at 2.99 Å [cuboctahedron]", "Rh": "2 C at 2.12 Å (180° apart), 4 La at 2.99 Å and 8 Rh at 2.99 Å", "C": "6 Rh at 2.12 Å [CRh₆ octahedron]"}, "lowest_mixture_of_other_formulas": [{"formula": "La2Rh5C3", "space_group": "P4/mbm", "share_of_atoms": 0.667, "formation_energy_eV_per_atom": -0.447, "structure_is_by_analogy": true}, {"formula": "LaRh3", "space_group": "P6_3/mmc", "share_of_atoms": 0.267, "formation_energy_eV_per_atom": -0.553, "structure_is_from": "the Materials Project"}, {"formula": "Rh", "share_of_atoms": 0.067}], "energy_above_that_mixture_meV_per_atom": 32}, "structure": {"cell": {"a": 4.233}, "sites": [["La", "1a", 0, 0, 0], ["Rh", "3c", 0, 0.5, 0.5], ["C", "1b", 0.5, 0.5, 0.5]], "relaxed_in": "r²SCAN", "before_relaxation": {"source": "a calculated one from the Materials Project", "space_group": "Pm-3m", "cell": {"a": 4.267}, "sites": [["La", "1a", 0, 0, 0], ["Rh", "3c", 0, 0.5, 0.5], ["C", "1b", 0.5, 0.5, 0.5]]}}, "notes_on_the_results": {"notes": ["No lower state came from starting with parallel spins.", "Its electrons could fill whole bands, but these overlap the next by at least 1.66 eV."]}, "run_times": {"relaxation_and_ground_state": ["The learned potential PET-MAD, first guess at the structure, which DFT may not use (5 atoms): 13 s on 4 vCPUs (AMD EPYC).", "r²SCAN single point, 5 runs (5 atoms): from 5 s (500 k-points, light settings) to 7 s (1,372 k-points) on 4 vCPUs (AMD EPYC), summing to 31 s.", "r²SCAN relaxation (5 atoms, 500 k-points, 5 steps): 8 s on 4 vCPUs (AMD EPYC).", "r²SCAN single point with band energies (5 atoms, 9×9×9 k-mesh, bands at 118 k-points): 7 s on 4 vCPUs (AMD EPYC).", "Together these used 3.9 vCPU-minutes."]}}